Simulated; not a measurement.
{"formula": "MgRuSbO6", "space_group": "P4_2nm", "property": "effective masses", "method": {"name": "r²SCAN without spin–orbit coupling or phonons, as the bare bands' conductivity masses, averaged over each edge's carriers at 300 K", "program": "The DFT code and BoltzTraP2 26.3.1", "known_error": "We have no test on magnets or on bands as narrow as its holes', whose masses depend strongly on the functional, and whose real carriers often hop as small polarons."}, "notes": ["A carrier's mass is the harmonic mean over directions.", "The distance to the next band is the least at one k-point, among the states within 0.1 eV of the edge.", "Spin–orbit coupling on its heavy atoms can change the masses markedly.", "The moments are held in their order, which a real crystal may have lost at 300 K. Another order, even of nearly the same energy, can halve or double a heavy mass.", "The remaining notes are on the crystal's structure and ground state.", "The magnetic orders were compared without spin–orbit coupling, which is strong on Ru, and can change which is lowest.", "r²SCAN can choose the wrong magnetic order, or give one to a crystal that really has none."], "caution": "Some of these results are doubtful; see the notes after them.", "structure": {"cell": {"a": 4.647, "c": 9.152}, "sites": [["Mg", "2a", 0, 0, 0], ["Ru", "2a", 0, 0, 0.3308], ["Sb", "2a", 0, 0, 0.6684], ["O", "4c", 0.1878, 0.1878, 0.4971], ["O", "4c", 0.1969, 0.1969, 0.1738], ["O", "4c", 0.2012, 0.2012, 0.8288]], "relaxed_in": "r²SCAN", "starting_structure": "a calculated one from the Alexandria database"}, "values": {"electron_mass_mₑ": 2.2, "electron_masses_by_direction_mₑ": {"in the ab plane": 2.1, "along c": 2.4}, "electron_density_of_states_mass_mₑ": 2.2, "effective_density_of_conduction_states_at_300_K_per_cm3": 8e+19, "distance_to_the_next_conduction_band_of_its_spin_eV": 0.27, "hole_mass_mₑ": 5.1, "hole_masses_by_direction_mₑ": {"in the ab plane": 4.9, "along c": 5.8}, "hole_density_of_states_mass_mₑ": 9.1, "effective_density_of_valence_states_at_300_K_per_cm3": 6.9e+20, "distance_to_the_next_valence_band_of_its_spin_eV": 0.02}, "ground_state": {"method": "r²SCAN", "program": "dft", "energy_above_hull_meV_per_atom": 40, "magnetic_order": "antiferromagnetic"}, "notes_on_the_results": {"notes": ["HSE06 puts a band edge in another valley, so the masses may differ from these.", "The gap of these bands, 0.61 eV, is well under HSE06's, 1.90, so their edges may be other states than the real ones, or have other shapes.", "The magnetic cell is twice as large as the crystal's primitive cell. That folds the bands, so the next band can be the same one, brought from another wavevector.", "The remaining notes are on the crystal's structure and ground state.", "Without a U, the gap in r²SCAN of a compound with moments on an open d shell can be several times too narrow."]}, "run_times": {"this_property": ["r²SCAN single point with band energies, 7 runs (36 atoms, 100 k-points, spin-polarised): from 22 s (bands at 2 k-points) to 4.8 min (bands at 320 k-points) on 16 vCPUs (AMD EPYC), summing to 13 min.", "BoltzTraP2, band interpolation and Boltzmann transport (36 atoms, 14 bands, 159 irreducible k-points): 9 s on 4 vCPUs (Intel Xeon).", "Together these used 3.5 vCPU-hours."]}}